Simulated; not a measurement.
{"formula": "BaCdSb2", "space_group": "I4/mmm", "property": "Bader charges", "method": {"name": "r²SCAN+rVV10, with Bader's analysis of the density", "program": "our DFT code", "known_error": "In our tests on over 100 crystals, our DFT code's and VASP's mean charges of an element differed by 0.01 e in the median, and by about 0.3 e at most, in perchlorates, where our DFT code's match a calculation with all the electrons."}, "notes": ["Sites are numbered by element in the order of the structure's list, and are given only where an element's atoms differ by 0.05 e or more.", "A Bader charge is not an oxidation state: in a salt it's usually smaller, and in an alloy it also counts how the atoms share the space.", "Our own script averages the atoms' charges, and gives any maximum of the density on a bond between two like atoms of a non-metal or metalloid to those atoms.", "Electrons between the atoms, as in an electride, count as an atom's unless the density has a maximum there.", "The values leave out spin–orbit coupling.", "The remaining notes are on the crystal's structure and ground state.", "A real form can lie above another if it is made at high pressure or temperature. DFT can also misrank two forms, as r²SCAN puts rutile above anatase, and hcp Co above bcc."], "caution": "The crystal's structure or ground state is in some doubt; see the notes after the results.", "structure": {"cell": {"a": 4.553, "c": 24.508}, "sites": [["Ba", "4e", 0, 0, 0.1122], ["Cd", "4d", 0, 0.5, 0.25], ["Sb", "4c", 0, 0.5, 0], ["Sb", "4e", 0, 0, 0.3251]], "relaxed_in": "r²SCAN+rVV10", "starting_structure": "a calculated one from the Materials Project"}, "values": {"mean_charges_e": {"Ba": 1.28, "Cd": 0.27, "Sb": -0.77}, "charges_of_unlike_sites_e": {"Sb1": -0.6, "Sb2": -0.95}, "mean_basin_volumes_Å3": {"Ba": 28.4, "Cd": 22.1, "Sb": 38.3}}, "ground_state": {"method": "r²SCAN+rVV10", "program": "our DFT code", "energy_above_hull_meV_per_atom": 16, "magnetic_order": "none"}, "notes_on_the_results": {"notes": ["The remaining notes are on the crystal's structure and ground state.", "The crystal lies 16 meV per atom above another structure of this formula, one from our own calculations in space group Imm2."]}, "run_times": {"this_property": ["Our DFT code, r²SCAN+rVV10 single point with Bader charges (8 atoms, 400 k-points): 26 s on 4 vCPUs (AMD EPYC)."]}}